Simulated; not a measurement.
{"material": "amorphous Tm₀.₉Y₀.₁O₁.₅ on GaN", "family": "amorphous insulators on GaN and silicon carbide", "design": {"channel": "GaN", "host": "Tm", "guest": "Y", "share": 0.1, "nitrogen": 0}, "what": "one cell of amorphous Tm₀.₉Y₀.₁O₁.₅", "formula": "Tm36Y4O60", "method": "Quenched from the melt with the learned potential PET-MAD, which also gave the vibrations, and relaxed with its cell in r²SCAN (our DFT code). The gap with vibrations is from one snapshot, so its difference from the gap at rest is noisy. A gap is at Γ. It passes over one filled level for every 20 anions, and up to as many empty ones that are spread over fewer than ten atoms. The optical permittivity is from r²SCAN in VASP.", "check_against_measurements": {"summary": "Barriers for holes were compared with 18 photoemission values from three groups, mostly of simple oxides on GaN. A change of insulator within one group's values was 0.63 eV off, against 1.03 eV for predicting no change, but among the metal oxides alone it was hardly better than predicting no change. Barriers for electrons failed the same check (1.6 eV off, no better than no change), and oxynitrides, the interface's own dipole and the other properties are unchecked.", "properties": {"barrier for holes": {"bar": "missed, with an error in a change of 0.63 eV, where 0.5 was allowed and predicting no change gives 1.03", "least_change_taken_as_resolved": "0.65 eV"}}, "failed": {"barrier for electrons": "an error in a change of 1.63 eV, against a bar of 0.50 and 1.60 for predicting no change"}}, "known_limit": "Against 12 measured cases on GaN and SiC, ten of this method's conduction edges were within about 0.8 eV, as often high as low. MgO's was about 3 eV too low, and that of an oxide of Al and Ti 1.5 eV too high. So a change in the barrier for electrons between insulators was no better than predicting none. Where our DFT code holds a lanthanide's 4f shell in the core, it uses pslibrary's PAW files with an added f projector. That projector was set by agreement with VASP, so a repeat in VASP isn't wholly independent.", "caveats": ["The learned potential treated Tm as Lu. DFT has Tm with its 4f shell in the core, so the edges leave out any 4f levels.", "By our own rule, a cell is partly crystallised if its cations' strongest Bragg peak is over half a perfect crystal's. Glassy ones have 0.15 to 0.4 of it, and some lie between.", "The hybrid's gaps of these glasses can miss those of real films by about 2 eV either way. Silica's is 9.9 eV against a measured 8.9 (Afanas'ev and Stesmans, 2000), and MgO's barriers on GaN are 2.3 eV for holes and 0.1 for electrons, against a measured 1.2 and 2.8 (Supardan and colleagues, 2019)."], "quench_ps": 14.7, "partly_crystallised": false, "density_g_cm3": 8.562, "optical_permittivity_zz": 3.729, "gap_ev": {"r2scan": 4.112, "hse06": 5.095, "dielectric_dependent_pbe0": 5.988, "dielectric_dependent_pbe0_with_vibrations": 5.741}, "cations": {"Tm": {"anions_around": 5.972, "median_bond_angstrom": 2.236}, "Y": {"anions_around": 6.0, "median_bond_angstrom": 2.27}}, "largest_force_left_ev_angstrom": 0.017, "structure_from_learned_potential": {"lattice_angstrom": [[11.255, 0.0, 0.0], [0.0, 11.255, 0.0], [0.0, 0.0, 11.255]], "sites_fractional": [["O", 0.4221, 0.9866, 0.942], ["Tm", 0.3501, 0.6078, 0.2341], ["Tm", 0.2598, 0.0805, 0.8954], ["O", 0.6248, 0.7738, 0.6257], ["Tm", 0.2265, 0.2988, 0.6311], ["O", 0.9095, 0.4388, 0.9226], ["Y", 0.9755, 0.7626, 0.6173], ["Tm", 0.983, 0.0983, 0.4098], ["O", 0.8138, 0.0118, 0.3766], ["Tm", 0.4712, 0.1117, 0.0807], ["Tm", 0.2078, 0.3225, 0.3463], ["O", 0.404, 0.7261, 0.8859], ["O", 0.6778, 0.6378, 0.9417], ["O", 0.3, 0.1868, 0.4545], ["O", 0.9581, 0.8896, 0.7668], ["Tm", 0.1667, 0.8471, 0.4119], ["O", 0.3774, 0.2236, 0.9546], ["O", 0.1425, 0.2008, 0.0019], ["Tm", 0.6972, 0.1519, 0.3443], ["O", 0.0576, 0.4188, 0.4247], ["O", 0.7926, 0.5216, 0.4101], ["Tm", 0.3091, 0.5557, 0.8441], ["O", 0.9376, 0.5389, 0.2004], ["O", 0.409, 0.4664, 0.978], ["O", 0.0667, 0.201, 0.5533], ["O", 0.1646, 0.6845, 0.8195], ["O", 0.0502, 0.7032, 0.3791], ["O", 0.7303, 0.0435, 0.6932], ["O", 0.7936, 0.3568, 0.6933], ["Tm", 0.459, 0.765, 0.5017], ["Tm", 0.4999, 0.3157, 0.8554], ["Tm", 0.557, 0.5475, 0.0571], ["O", 0.288, 0.4324, 0.4943], ["O", 0.2277, 0.7004, 0.1136], ["O", 0.7612, 0.7682, 0.1769], ["O", 0.8375, 0.2462, 0.458], ["Tm", 0.2932, 0.8012, 0.7236], ["O", 0.6438, 0.3912, 0.9693], ["Tm", 0.6835, 0.223, 0.6112], ["Y", 0.5997, 0.8723, 0.2148], ["O", 0.3308, 0.2141, 0.1991], ["O", 0.6366, 0.0872, 0.1761], ["O", 0.4989, 0.4855, 0.2237], ["Tm", 0.5667, 0.0167, 0.8095], ["Tm", 0.0196, 0.5536, 0.8118], ["O", 0.4475, 0.9196, 0.6835], ["Tm", 0.4571, 0.4787, 0.5898], ["Tm", 0.2718, 0.3425, 0.0584], ["Tm", 0.0832, 0.0413, 0.6731], ["O", 0.576, 0.3444, 0.5012], ["Tm", 0.7115, 0.9223, 0.524], ["Tm", 0.6229, 0.4478, 0.3566], ["O", 0.8239, 0.7614, 0.4978], ["Tm", 0.0862, 0.5752, 0.0944], ["O", 0.22, 0.4607, 0.2083], ["O", 0.5932, 0.0883, 0.4871], ["Tm", 0.5773, 0.7235, 0.8001], ["Tm", 0.7213, 0.6162, 0.5762], ["O", 0.0355, 0.224, 0.2626], ["O", 0.521, 0.1866, 0.7116], ["O", 0.385, 0.6461, 0.6569], ["O", 0.9318, 0.9304, 0.0104], ["Tm", 0.0752, 0.8383, 0.9188], ["Tm", 0.8463, 0.0189, 0.8541], ["O", 0.3079, 0.6934, 0.3912], ["O", 0.184, 0.957, 0.0319], ["Tm", 0.4132, 0.0787, 0.5736], ["O", 0.4835, 0.7216, 0.1385], ["Tm", 0.1597, 0.5816, 0.4859], ["Tm", 0.9553, 0.3621, 0.5856], ["Y", 0.9104, 0.3793, 0.2995], ["Tm", 0.3494, 0.8334, 0.0466], ["Tm", 0.8087, 0.7677, 0.9975], ["Tm", 0.7514, 0.4852, 0.8344], ["O", 0.7266, 0.3186, 0.2393], ["O", 0.1724, 0.7629, 0.5823], ["O", 0.8413, 0.6309, 0.7373], ["O", 0.0308, 0.9451, 0.5191], ["Tm", 0.0075, 0.2838, 0.8966], ["O", 0.0817, 0.3701, 0.7357], ["O", 0.6869, 0.8808, 0.8875], ["Tm", 0.0434, 0.0722, 0.1112], ["O", 0.1245, 0.0017, 0.29], ["O", 0.5971, 0.5349, 0.7229], ["O", 0.3381, 0.9376, 0.4568], ["O", 0.2621, 0.1315, 0.7052], ["Tm", 0.3046, 0.0581, 0.3078], ["O", 0.0248, 0.5634, 0.6163], ["O", 0.6103, 0.1536, 0.9404], ["O", 0.8896, 0.1721, 0.0138], ["O", 0.9781, 0.6803, 0.9729], ["Y", 0.8701, 0.6815, 0.3185], ["O", 0.1874, 0.9355, 0.7963], ["O", 0.159, 0.467, 0.9516], ["Tm", 0.7257, 0.2414, 0.0608], ["O", 0.5882, 0.8511, 0.3957], ["O", 0.974, 0.1375, 0.7854], ["O", 0.3602, 0.3977, 0.7401], ["O", 0.416, 0.9598, 0.1856], ["O", 0.5532, 0.5932, 0.4662]]}, "structure_after_r2scan": {"lattice_angstrom": [[11.311, -0.063, -0.132], [-0.063, 11.161, -0.203], [-0.132, -0.203, 11.37]], "sites_fractional": [["O", 0.4226, 0.985, 0.9425], ["Tm", 0.3488, 0.6092, 0.2329], ["Tm", 0.262, 0.0809, 0.8977], ["O", 0.6297, 0.7749, 0.6247], ["Tm", 0.2261, 0.2994, 0.6326], ["O", 0.9126, 0.4456, 0.9206], ["Y", 0.9774, 0.7636, 0.6183], ["Tm", 0.9805, 0.0934, 0.4075], ["O", 0.8078, 0.0067, 0.3757], ["Tm", 0.4737, 0.1115, 0.0842], ["Tm", 0.2056, 0.3183, 0.3475], ["O", 0.3997, 0.7237, 0.8857], ["O", 0.6717, 0.6424, 0.9362], ["O", 0.3004, 0.1853, 0.4567], ["O", 0.9588, 0.893, 0.7659], ["Tm", 0.1654, 0.8445, 0.4109], ["O", 0.3802, 0.2262, 0.9615], ["O", 0.1461, 0.2035, 0.0052], ["Tm", 0.6946, 0.1514, 0.3483], ["O", 0.0548, 0.4137, 0.4237], ["O", 0.7909, 0.5207, 0.4068], ["Tm", 0.3006, 0.5509, 0.856], ["O", 0.9301, 0.5325, 0.1982], ["O", 0.4095, 0.4699, 0.9836], ["O", 0.0664, 0.1991, 0.5531], ["O", 0.1613, 0.6834, 0.8168], ["O", 0.0505, 0.6969, 0.3662], ["O", 0.7299, 0.0474, 0.695], ["O", 0.7972, 0.3627, 0.6893], ["Tm", 0.4607, 0.7657, 0.5022], ["Tm", 0.498, 0.3164, 0.861], ["Tm", 0.5612, 0.5549, 0.0605], ["O", 0.2832, 0.4313, 0.4989], ["O", 0.2293, 0.6968, 0.1088], ["O", 0.758, 0.7623, 0.1716], ["O", 0.8392, 0.2437, 0.4555], ["Tm", 0.2925, 0.7975, 0.7247], ["O", 0.647, 0.3947, 0.9705], ["Tm", 0.6814, 0.2237, 0.6147], ["Y", 0.6044, 0.8735, 0.2186], ["O", 0.3276, 0.2131, 0.2035], ["O", 0.641, 0.0847, 0.1742], ["O", 0.498, 0.4872, 0.2204], ["Tm", 0.5685, 0.0157, 0.8104], ["Tm", 0.0139, 0.5572, 0.8053], ["O", 0.4456, 0.9176, 0.6819], ["Tm", 0.4582, 0.478, 0.5901], ["Tm", 0.2761, 0.3448, 0.0669], ["Tm", 0.0846, 0.0423, 0.6728], ["O", 0.5769, 0.3401, 0.4979], ["Tm", 0.7134, 0.9209, 0.5261], ["Tm", 0.6186, 0.4453, 0.3556], ["O", 0.8267, 0.7594, 0.4983], ["Tm", 0.0777, 0.5749, 0.0953], ["O", 0.2168, 0.4606, 0.2165], ["O", 0.5932, 0.0847, 0.4895], ["Tm", 0.5687, 0.7188, 0.7908], ["Tm", 0.7257, 0.6142, 0.5763], ["O", 0.0302, 0.2178, 0.2618], ["O", 0.5236, 0.1887, 0.7136], ["O", 0.399, 0.6532, 0.6549], ["O", 0.9332, 0.9356, 0.0085], ["Tm", 0.075, 0.8407, 0.918], ["Tm", 0.8503, 0.0244, 0.853], ["O", 0.3052, 0.6902, 0.3927], ["O", 0.1878, 0.9595, 0.0319], ["Tm", 0.4123, 0.0779, 0.575], ["O", 0.4832, 0.7234, 0.1399], ["Tm", 0.1549, 0.5793, 0.4804], ["Tm", 0.9552, 0.3613, 0.5832], ["Y", 0.9072, 0.3773, 0.2997], ["Tm", 0.3515, 0.8317, 0.0462], ["Tm", 0.8073, 0.7722, 0.9937], ["Tm", 0.7506, 0.4876, 0.8361], ["O", 0.7233, 0.3157, 0.2409], ["O", 0.1713, 0.7603, 0.58], ["O", 0.8426, 0.634, 0.7425], ["O", 0.0296, 0.9421, 0.5165], ["Tm", 0.0152, 0.2919, 0.8988], ["O", 0.0839, 0.377, 0.7353], ["O", 0.6893, 0.886, 0.8842], ["Tm", 0.0468, 0.0773, 0.1101], ["O", 0.1244, 0.9984, 0.2907], ["O", 0.602, 0.5335, 0.7178], ["O", 0.3398, 0.9352, 0.453], ["O", 0.2643, 0.1331, 0.7072], ["Tm", 0.306, 0.0544, 0.3073], ["O", 0.0169, 0.564, 0.6088], ["O", 0.6063, 0.1561, 0.9434], ["O", 0.8924, 0.1788, 0.0083], ["O", 0.9784, 0.6846, 0.9748], ["Y", 0.8659, 0.6802, 0.3163], ["O", 0.1864, 0.9349, 0.7951], ["O", 0.1578, 0.4618, 0.959], ["Tm", 0.7286, 0.2428, 0.0611], ["O", 0.5913, 0.8436, 0.3949], ["O", 0.9801, 0.1412, 0.7859], ["O", 0.3621, 0.4024, 0.7428], ["O", 0.4212, 0.9607, 0.1859], ["O", 0.5527, 0.5896, 0.4686]]}, "run_times": ["r²SCAN and HSE06 on the channel's crystal in our DFT code (4 atoms): 11 s on 16 vCPUs (Intel Xeon).", "melt, quench and vibrations of the glass with PET-MAD, 6 runs (100 atoms): 1,523 to 2,449 s each on 4 vCPUs (AMD EPYC).", "r²SCAN relaxation of the glass in our DFT code, 6 runs (100 atoms): 182 to 982 s each on 16 vCPUs (AMD EPYC, Intel Xeon).", "levels of the glass in our DFT code, once with HSE06 and twice with dielectric-dependent PBE0, 6 runs (100 atoms): 306 to 554 s each on 16 vCPUs (AMD EPYC, Intel Xeon).", "melt and quench of the insulator on the channel with PET-MAD, 10 runs (277 atoms): 786 to 2,407 s each on 16 vCPUs (AMD EPYC, Intel Xeon).", "r²SCAN relaxation of the stack in our DFT code, 10 runs (367 atoms): 420 to 1,184 s each on 16 vCPUs (AMD EPYC, Intel Xeon)."]}